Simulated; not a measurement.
{"formula": "BaPbSnCl6", "space_group": "P4_2nm", "property": "orbital make-up of the electronic states", "method": {"name": "r²SCAN+rVV10, with Löwdin's projections of the states", "program": "our DFT code", "known_error": "In our tests on 61 crystals, our DFT code and VASP agreed within 0.05 eV on a centre and 1 point on a share nine times in ten, but another choice of orbitals often changes a share by 10 to 60% of itself, and typically moves a centre by 0.1 eV, or by 0.3 for an early metal's d and 0.7 for a metal's p."}, "notes": ["Our DFT code projects the states on free atoms' orbitals, made orthogonal by Löwdin's method, and our own script averages over energy, so counts and shares are approximate.", "A shell's centre is the mean energy of the middle 80% of its filled states, over all its element's atoms, and its marks are the means around their 10% and 90% points. Its count includes its share of the bonds, so a formally empty shell has one too.", "Energies are from the valence-band top, and states are counted down to −17 eV. A shell may have gaps between its marks, so its centre is a mean and needn't be a level. Weight in a distant band can pull a mark far out, and the centre too.", "The shares of the highest filled and the lowest empty state are means over any states that are degenerate with them. Those within 0.3 eV can differ, since a flatter band nearby can outweigh that state.", "The rest of the states lies in shells that aren't named, such as most elements' outer s, or in no orbital, as between the atoms. Most metals' empty p shells aren't projected on, so their neighbours' counts and shares take in part of that weight.", "The empty d shell of Ba is projected on for the shares, and not for the counts.", "The d shell of Ba is wide enough to take in part of the neighbours' states, so its weight in the filled states can be too high.", "These states are calculated without spin–orbit coupling, which would split Ba 5p, Pb 6p and Sn 5p.", "The remaining notes are on the crystal's structure and ground state.", "Without spin–orbit coupling, the gap in r²SCAN+rVV10 of a halide of Tl or Pb is typically about 10% too narrow.", "With spin–orbit coupling a gap in r²SCAN+rVV10 is usually too narrow, so it needn't be nearer the real one than the gap without."], "values": {"filled_shells": {"Ba 5p": {"electrons_per_atom": 6.0, "centre_eV": -11.89, "lower_mark_eV": -12.4, "upper_mark_eV": -11.8}, "Pb 6s": {"electrons_per_atom": 2.0, "centre_eV": -6.66, "lower_mark_eV": -8.3, "upper_mark_eV": -1.3}, "Pb 6p": {"electrons_per_atom": 1.2, "centre_eV": null, "lower_mark_eV": null, "upper_mark_eV": -2.6}, "Sn 5s": {"electrons_per_atom": 2.0, "centre_eV": -4.55, "lower_mark_eV": -7.5, "upper_mark_eV": -0.3}, "Sn 5p": {"electrons_per_atom": 1.3, "centre_eV": null, "lower_mark_eV": null, "upper_mark_eV": -2.9}, "Cl 3p": {"electrons_per_atom": 5.6, "centre_eV": -2.56, "lower_mark_eV": -4.0, "upper_mark_eV": -1.6}}, "shares_within_0.3_eV_of_the_valence_band_top_percent": {"Cl 3p": 61, "Sn 5s": 28, "Pb 6s": 6, "Ba 5d": 2, "Pb 6p": 1, "the rest": 2}, "shares_within_0.3_eV_of_the_conduction_band_bottom_percent": {"Sn 5p": 38, "Pb 6p": 37, "Cl 3p": 8, "Ba 5d": 4, "the rest": 13}, "shares_of_the_highest_filled_state_percent": {"Cl 3p": 63, "Sn 5s": 25, "Pb 6s": 9, "the rest": 2}, "shares_of_the_lowest_empty_state_percent": {"Sn 5p": 39, "Pb 6p": 39, "Cl 3p": 6, "Ba 5d": 3, "the rest": 13}}, "structure": {"cell": {"a": 6.766, "c": 13.503}, "sites": [["Ba", "2a", 0, 0, 0], ["Pb", "2a", 0, 0, 0.3319], ["Sn", "2a", 0, 0, 0.6676], ["Cl", "4c", 0.1854, 0.1854, 0.5021], ["Cl", "4c", 0.199, 0.199, 0.822], ["Cl", "4c", 0.2041, 0.2041, 0.1752]], "relaxed_in": "r²SCAN+rVV10", "starting_structure": "a calculated one from the Alexandria database"}, "ground_state": {"method": "r²SCAN+rVV10", "program": "our DFT code", "energy_above_hull_meV_per_atom": 109, "magnetic_order": "none"}, "notes_on_the_results": {"notes": ["Part of Pb 6p lies far down, among the s bands, which pull its lower mark down to −14.9 eV, and can pull its centre too, which comes out at −5.21 eV, so neither is given as a value.", "Part of Sn 5p lies far down, among the s bands, which pull its lower mark down to −14.9 eV, and can pull its centre too, which comes out at −5.21 eV, so neither is given as a value.", "The highest energy at which Ba 5p holds most of the states is −11.84 eV, and the next band begins 4.00 eV above that."]}, "run_times": {"this_property": ["Our DFT code, r²SCAN+rVV10 single point with density of states, 2 runs (18 atoms, 48 k-points, 256-point k-mesh for the density of states): 54 to 64 s each on 16 vCPUs (Intel Xeon).", "Of these, the runs added for the analysis of the shells (methods run: r²SCAN+rVV10) used 17 vCPU-minutes.", "Of these, the runs added for the analysis of the band edges (methods run: r²SCAN+rVV10) used 14 vCPU-minutes.", "A calculation may also rest on runs that weren't added for it."]}}